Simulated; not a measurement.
{"film": "amorphous In–Ga–Zn oxide (In:Ga:Zn = 2:1:2)", "defect": "one added H", "method": "Plane-wave PAW DFT in VASP 6.6.1, with the potentials In_d, Ga_d_GW, Zn, O and H, at 450 eV, in a periodic amorphous cell of about 72 metal atoms, made self-consistent at the one k-point (¼, ¼, ¼). Each run begins with a rough one in PBEsol, which in a charged cell gives a BRMIX warning, as it starts from neutral atoms. Every run is a single point at a structure that r²SCAN relaxed in our DFT code, in a cell that a learned potential had quenched. A defect's structure is a minimum from a search about one site. It needn't be the lowest there, nor its charge the stable one. The cell has one defect for about 100 O, and a uniform background cancels any charge. Its O are matched to the perfect film's by the least movement, which also names any vacant site, and a distance from the defect is from the nearest of that site and its H. r²SCAN and LAK are meta-GGAs, and HSE06 is a screened hybrid. A quadrupole coupling, as NMR sees it, is C_Q = eQV_zz/h, where V_zz is the largest principal value in size of the electric field gradient at the nucleus, with the atoms at rest and no spin. η is that tensor's asymmetry, from 0 to 1, and near 1 the sign of C_Q means little. Q is 2.85783 for ²H, −25.58 for ¹⁷O, 772 for ¹¹⁵In, 107 for ⁷¹Ga and 122 for ⁶⁷Zn, in mb (Pyykkö, Mol. Phys. 116, 1328, 2018), the last good to 8%. The cores are frozen, so their polarisation is left out. The atoms described are any H, any hydroxyl's O, the nearest metal to any H on metal and, where electrons are trapped, the nearby metal or pair of metals whose spheres gain most s electrons in r²SCAN. Beside an H, those must also match the metals that hold the electrons in our DFT code. If that leaves no O or no metal, the most changed one is added, which is that within 4 Å whose 1s level the defect moves most, up or down. In, Ga and Zn count as bonded to O within 2.65, 2.35 and 2.5 Å, and to H within 2.45, 2.2 and 2.25, and H to O within 1.3.", "film's_making": "The film is modelled by 7 cubic, periodic and stoichiometric cells of 161 atoms, with no surface and no hydrogen of their own. A learned potential cooled each from a melt, at 10 K/ps from 1,900 to 700 K, at no pressure. 1 more of this film's cells was dropped for beginning to crystallise. r²SCAN relaxed the cells to zero pressure, though a cube keeps a shear stress of about 1 GPa, and aged them: it put a vacancy (neutral, and +2) or a proton at each O, or a hydride beside each metal atom, relaxed, undid that and relaxed again, and kept any form that was over 0.04 eV lower with no O–O or metal–metal bond. A wider search can still find lower ones. A sputtered or ALD film isn't made so, and its structure may differ.", "known_errors": "Against PySCF's r²SCAN with all electrons in 11 small molecules, the gradients at In, Ga and Zn were on average 10 to 12% too small with the usual potentials, and 2 to 4% with semicore ones, which free the next s and p shells. With either they were about 4% too small at O, and 3% too large at H. In four cells of amorphous InGaZnO₄, semicore potentials raised In's by 10%, Ga's by 9% and Zn's by 4%. No value here is corrected for that. In five defects' cells with the usual potentials, a cutoff of 600 eV or four k-points moved an element's in r²SCAN by under 1% on average. No larger cell was tried, and no second code has repeated a film.", "lab_check": "Against seven measured couplings of Zn, Ga and O in crystalline oxides and hydroxides, r²SCAN's median miss was 20%, which misses our bar of 15%, LAK's 20% and HSE06's 18%. r²SCAN's were 20 to 26% too small at three Ga, 43% at the one Zn, and up to 17% too large at three O. With semicore potentials, which we tried afterwards, its median miss was 18%. We found none at In or H, or in a film.", "series": "Quadrupole couplings: added H atoms in amorphous In–Ga–Zn oxide (In:Ga:Zn = 2:1:2)", "cell": {"name": "cell 5, site 159", "atoms_with_no_defect": "In28 Ga14 Zn28 O91", "side_Å": 12.76, "film's_density_g/cm³": 6.03}, "charge": "+1", "hydrogen_is": "a hydroxyl", "atoms_within_4_Å_of_the_defect_or_described_below,_by_their_numbers_in_this_cell,_xyz_in_Å": "H 161: 0.00 0.00 0.00; O 110: 0.54 0.32 0.74; Zn 62: 2.09 -0.85 0.34; O 120: -1.22 2.00 0.07; Ga 36: -0.84 1.19 1.97; O 146: -1.26 -0.20 -2.10; Zn 64: 0.92 2.30 0.23; O 89: 1.87 -0.94 -1.54; In 1: -2.58 0.45 -0.56; O 106: -2.23 -0.01 1.53; Ga 29: 0.05 0.94 -2.70; O 142: -0.56 -2.70 -0.76; O 159: 1.07 2.21 -1.74; O 155: 1.51 -1.96 1.79; Zn 65: 0.01 -2.90 1.02; O 158: 0.67 2.55 2.22; In 16: 0.85 -2.57 -2.27; O 156: -0.13 0.37 3.70; O 95: 2.96 2.44 0.30; Zn 58: 0.71 -1.46 3.56", "about_this_form": ["A wider search in r²SCAN has since found a lower form at this site and charge."], "nuclei": [{"nucleus": "²H of atom 161", "is": "a hydroxyl's H", "neighbours_(and_how_many_O_each_metal_has)": "nearest O at 0.969 and 2.34 Å; its O has Zn at 1.99 Å (4 O), Ga at 2.05 Å (6 O), Zn at 2.08 Å (5 O)", "C_Q_MHz": {"r²SCAN": 0.289, "LAK": 0.289, "HSE06": 0.291}, "η": {"r²SCAN": 0.07, "LAK": 0.07, "HSE06": 0.06}}, {"nucleus": "¹⁷O of atom 110", "is": "a hydroxyl's O", "neighbours_(and_how_many_O_each_metal_has)": "Zn at 1.99 Å (4 O), Ga at 2.05 Å (6 O), Zn at 2.08 Å (5 O); H at 0.969 Å", "from_the_defect_Å": 0.97, "in_the_perfect_film": "Ga at 1.91 Å (5 O), Zn at 1.97 Å (4 O), Zn at 2.01 Å (5 O), Zn at 2.06 Å (4 O)", "moved_from_there_Å": 0.8, "in_the_perfect_film_in_r²SCAN": {"C_Q_MHz": 3.14, "η": 1.0}, "C_Q_MHz": {"r²SCAN": -6.8, "LAK": -7.16, "HSE06": -6.76}, "η": {"r²SCAN": 0.68, "LAK": 0.61, "HSE06": 0.69}}, {"nucleus": "⁶⁷Zn of atom 65", "is": "the most changed metal within 4 Å", "neighbours": "O at 1.88, 1.92, 2.00 and 2.06 Å; nearest metal Zn at 3.00 Å", "from_the_defect_Å": 3.07, "in_the_perfect_film": "O at 1.89, 1.92, 1.92 and 2.11 Å; nearest metal In at 3.05 Å", "moved_from_there_Å": 0.09, "in_the_perfect_film_in_r²SCAN": {"C_Q_MHz": 24.8, "η": 0.8}, "C_Q_MHz": {"r²SCAN": -24.4, "LAK": -24.8, "HSE06": -25.9}, "η": {"r²SCAN": 0.69, "LAK": 0.71, "HSE06": 0.67}}], "other_atoms_within_4_Å": {"columns": "the atom (and its neighbours), its distance from the defect in Å, C_Q in MHz in the perfect film in r²SCAN, the same here in r²SCAN, LAK and HSE06, and η here in r²SCAN", "rows": ["Zn 62 (4 O) 2.28 -18.3 24.8 25.3 25.2 0.80", "O 120 (In2GaZn) 2.34 2.45 2.25 2.06 2.38 0.80", "Ga 36 (6 O, was 5 O) 2.45 -9.7 -12.1 -12.2 -12.7 0.71", "O 146 (InGaZn) 2.46 5.83 5.41 5.10 5.60 0.54", "Zn 64 (5 O) 2.49 16.9 27.5 28.4 27.8 0.44", "O 89 (InZn2, was InGaZn2) 2.60 1.88 -2.74 -2.59 -2.90 0.42", "In 1 (5 O) 2.68 172 -156 -156 -165 0.79", "O 106 (InGaZn) 2.71 4.42 4.64 4.26 4.89 0.26", "Ga 29 (4 O, was 5 O) 2.86 15.4 14.7 15.0 15.5 0.98", "O 142 (InZn2) 2.87 5.90 5.80 5.50 5.97 0.35", "O 159 (GaZn3) 3.01 3.04 3.09 3.01 3.17 0.73", "O 155 (InZn3) 3.05 -1.98 2.90 2.73 2.98 0.37", "O 158 (InGaZn2, was InZn2) 3.44 -2.19 2.47 2.34 2.53 0.81", "In 16 (5 O) 3.53 201 226 224 241 0.20", "O 156 (InGaZn2) 3.72 -1.94 1.24 1.15 1.35 0.88", "O 95 (InZn3) 3.85 2.02 1.97 1.82 2.09 0.45", "Zn 58 (5 O, was 4 O) 3.91 38.3 13.8 14.2 14.0 0.93"]}, "run_times": ["r²SCAN ground state, with core levels and field gradients, in VASP, 2 runs (161 to 162 atoms): 564 to 573 s each on 16 vCPUs (AMD EPYC).", "LAK ground state, with core levels and field gradients, in VASP (162 atoms): 766 s on 16 vCPUs (AMD EPYC).", "HSE06 ground state, with core levels and field gradients, in VASP (162 atoms): 2,844 s on 16 vCPUs (AMD EPYC)."]}